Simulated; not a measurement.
{"formula": "HgB4O7", "space_group": "Pmn2_1", "property": "lattice thermal conductivity", "of": {"temperature_K": 300}, "method": {"name": "the phonons' Boltzmann equation with three-phonon, four-phonon and isotope scattering, and wave-like tunnelling between branches, on forces from r²SCAN", "program": "The DFT code, phono3py 4.13 and FourPhonon 1.3, with our own scripts for the force constants", "known_error": "In our test of r²SCAN near 300 K on 44 crystals that are bonded in three dimensions, it lay typically 13% above single crystals' measured values and 50% above polycrystals', and one in ten was off by a factor of 2."}, "notes": ["The conductivity is a mean over directions, for the perfect lattice as it is at 0 K, whether or not that survives to this temperature.", "The force constants were fitted to the forces in 70 randomly displaced supercells, with Born charges found by perturbation theory with r²SCAN.", "The strongest bonds set the cubic forces' share, which says little of a loosely held atom.", "The carriers' medians are weighted by the heat that each mode carries, and that of the free path needn't be the product of the other two. These medians follow whichever modes still carry the heat, so more scattering can raise them.", "The carriers' speed along a direction is only its part that way, and the figures that name no direction are of the mean.", "Branches are counted from the lowest at each wavevector.", "The phonons' mesh has 243 wavevectors, and a listed mode's share of the heat is that of all its equivalent wavevectors together. The modes nearest Γ also stand for the longer waves that the mesh misses, so their shares, and those of the lowest frequencies, depend on the mesh.", "Tunnelling between branches is in the conductivity, and is left out of the shares of the heat and of the medians.", "Wavevectors q are in the reciprocal axes of the conventional cell.", "The values leave out spin–orbit coupling.", "The remaining notes are on the crystal's structure and ground state.", "The measured crystal that matches it was made under high pressure, and may be only metastable at normal pressure.", "A real form can lie above another if it is made at high pressure or temperature. DFT can also misrank two forms, as r²SCAN puts rutile above anatase, and hcp Co above bcc.", "The gap in r²SCAN is typically 20 to 30% too narrow, by our tests."], "structure": {"cell": {"a": 10.678, "b": 4.39, "c": 4.193}, "sites": [["Hg", "2a", 0, 0.1805, 0], ["B", "4b", 0.1204, 0.6734, 0.4933], ["B", "4b", 0.249, 0.8258, 0.9717], ["O", "2a", 0, 0.7742, 0.3846], ["O", "4b", 0.1343, 0.7287, 0.8321], ["O", "4b", 0.1398, 0.3535, 0.4192], ["O", "4b", 0.2227, 0.8646, 0.3283]], "relaxed_in": "r²SCAN", "starting_structure": "a measured one from the Crystallography Open Database"}, "values": {"conductivity_W_per_m_K": 7.2, "conductivity_by_axis_W_per_m_K": {"a": 4.4, "b": 8.9, "c": 8.1}, "isotopically_pure_conductivity_W_per_m_K": 7.4, "conductivity_in_100_nm_grains_W_per_m_K": 5.9, "conductivity_by_axis_within_one_100_nm_grain_W_per_m_K": {"a": 3.8, "b": 7.1, "c": 6.8}, "frequency_below_which_heat_is_carried_in_100_nm_grains_cm-1": {"50%": 290, "90%": 590}, "percent_of_heat_by_the_lowest_three_branches_in_100_nm_grains": 13, "lattice_thermal_diffusivity_mm2_per_s": 2.7, "isochoric_heat_capacity_MJ_per_m3_K": 2.61, "heat_carriers": {"median_free_path_nm": 7.1, "median_speed_km_per_s": 2.8, "median_lifetime_ps": 2.3, "percent_of_heat_capacity_that_carries_half_the_heat": 7.0}, "heat_carriers_along_the_best_direction": {"median_speed_km_per_s": 2.4, "median_lifetime_ps": 2.4, "percent_of_heat_capacity_that_carries_half_the_heat": 3.2}, "heat_carriers_along_the_worst_direction": {"median_speed_km_per_s": 1.9, "median_lifetime_ps": 2.3, "percent_of_heat_capacity_that_carries_half_the_heat": 2.5}, "frequency_below_which_heat_is_carried_cm-1": {"50%": 264, "90%": 567}, "percent_of_heat_by_frequency_cm-1": {"0 to 100": 30, "100 to 200": 13, "200 to 300": 18, "300 to 400": 16, "400 to 500": 9, "500 to 600": 7, "600 to 700": 5, "over 700": 3}, "percent_of_heat_by_branch": {"1": 8, "2": 12, "3": 1, "4": 3, "5": 4, "6": 0, "7 to 72": 70}, "modes_that_carry_the_most_heat": [{"branch": 2, "at": "q = (0, 1/9, 0)", "equivalent_wavevectors": 2, "frequency_cm-1": 34, "speed_km_per_s": 3.4, "lifetime_ps": 110, "percent_of_heat": 5.4}, {"branch": 4, "at": "q = (0, 0, 1/9)", "equivalent_wavevectors": 2, "frequency_cm-1": 60, "speed_km_per_s": 4.2, "lifetime_ps": 34, "percent_of_heat": 2.7}, {"branch": 1, "at": "q = (0, 0, 1/9)", "equivalent_wavevectors": 2, "frequency_cm-1": 30, "speed_km_per_s": 3.2, "lifetime_ps": 37, "percent_of_heat": 1.7}, {"branch": 2, "at": "q = (0, 0, 1/9)", "equivalent_wavevectors": 2, "frequency_cm-1": 32, "speed_km_per_s": 3.0, "lifetime_ps": 38, "percent_of_heat": 1.5}, {"branch": 5, "at": "q = (1/3, 0, 0)", "equivalent_wavevectors": 2, "frequency_cm-1": 67, "speed_km_per_s": 3.5, "lifetime_ps": 20, "percent_of_heat": 1.4}, {"branch": 2, "at": "q = (1/3, 1/9, 0)", "equivalent_wavevectors": 4, "frequency_cm-1": 47, "speed_km_per_s": 2.1, "lifetime_ps": 34, "percent_of_heat": 1.4}, {"branch": 1, "at": "q = (1/3, 1/9, 0)", "equivalent_wavevectors": 4, "frequency_cm-1": 44, "speed_km_per_s": 2.2, "lifetime_ps": 29, "percent_of_heat": 1.3}, {"branch": 1, "at": "q = (0, 1/9, 1/9)", "equivalent_wavevectors": 4, "frequency_cm-1": 39, "speed_km_per_s": 2.9, "lifetime_ps": 18, "percent_of_heat": 1.2}], "heat_capacity_weighted_anharmonic_linewidth_percent_of_frequency": 1.2, "cubic_forces_at_classical_thermal_displacements_percent_of_harmonic": 10, "four_phonon_percent_of_heat_carrying_phonons_scattering": 10, "tunnelling_percent_of_conductivity": 6}, "ground_state": {"method": "r²SCAN", "program": "dft", "energy_above_hull_meV_per_atom": 34, "magnetic_order": "none"}, "notes_on_the_results": {"notes": ["The conductivity would be 16% higher without four-phonon scattering, and 1% lower in the relaxation-time approximation.", "Our own correction for the longest sound waves, which phono3py's mesh samples poorly, gives 8% of the conductivity.", "The grains' walls are taken to scatter every phonon. The conductivity in grains includes 0.46 W/(m K) of tunnelling, which was calculated again with the walls' scattering added to the modes' widths. The values by axis within one grain include tunnelling.", "Tunnelling isn't calculated again for the mean values without four-phonon scattering and with one isotope of each element, but is held at 0.46 W/(m K).", "By the fitted force constants, the lowest optical mode at Γ is 57 cm⁻¹, moving the atoms mostly along b, with 99% of its kinetic energy on Hg; and the lowest mode of the waves that double the cell, at q = (1/2, 0, 0), is 40 cm⁻¹, with 74% of its kinetic energy on Hg and 19% on O. Under 40 cm⁻¹ the fit can be off by tens of cm⁻¹, and can hide a weak instability. A mode can be low because its atoms are heavy, so these shares needn't show which atom is held most loosely.", "A separate calculation of its harmonic spectrum, by frozen waves, found no imaginary mode at its own wavevectors.", "The remaining notes are on the crystal's structure and ground state.", "The crystal lies 34 meV per atom above another structure of this formula, one from the Materials Project in space group Pbca."]}, "run_times": {"this_property": ["Drawing of randomly displaced supercells: 2 s on 4 vCPUs (AMD EPYC).", "r²SCAN single point, 70 runs: from 4 s (96 atoms, 4 k-points) to 20 s (120 atoms, 6 k-points) on 16 vCPUs (AMD EPYC), summing to 13 min.", "r²SCAN single point, 4 runs: from 16 s (72 atoms, 6 k-points) to 20 s (120 atoms, 2 k-points) on 4 vCPUs (AMD EPYC), summing to 73 s.", "r²SCAN DFPT permittivity and Born charges with their ground state (24 atoms, 80 k-points, further k-points of its own for the field's response): 27 s on 16 vCPUs (AMD EPYC).", "phono3py and FourPhonon, phonon Boltzmann transport with three-phonon scattering and randomly sampled four-phonon processes, after a fit of force constants to given forces (24 atoms, 243 three-phonon q-points): 8.1 min on 16 vCPUs (AMD EPYC).", "Together these used 5.8 vCPU-hours."]}}